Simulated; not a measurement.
{"formula": "Cs2SiOSe2", "space_group": "C2/m", "property": "Bader charges", "method": {"name": "r²SCAN+rVV10, with Bader's analysis of the density", "program": "our DFT code", "known_error": "In our tests on over 100 crystals, our DFT code's and VASP's mean charges of an element differed by 0.01 e in the median, and by about 0.3 e at most, in perchlorates, where our DFT code's match a calculation with all the electrons."}, "notes": ["A Bader charge is not an oxidation state: in a salt it's usually smaller, and in an alloy it also counts how the atoms share the space.", "Our own script averages the atoms' charges, and gives any maximum of the density on a bond between two like atoms of a non-metal or metalloid to those atoms.", "The remaining notes are on the crystal's structure and ground state.", "The gap in r²SCAN+rVV10 is typically 20 to 30% too narrow, by our tests."], "structure": {"cell": {"a": 14.35, "b": 7.148, "c": 10.098, "beta": 130.94}, "sites": [["Cs", "4i", 0.0656, 0, 0.3138], ["Cs", "4i", 0.2862, 0, 0.1893], ["Si", "4i", 0.4037, 0, 0.8479], ["O", "4g", 0, 0.3332, 0], ["Se", "4i", 0.2197, 0, 0.7732], ["Se", "4i", 0.3989, 0, 0.6242]], "relaxed_in": "r²SCAN+rVV10", "starting_structure": "a calculated one from the Open Quantum Materials Database"}, "values": {"mean_charges_e": {"Cs": 0.81, "Si": 2.81, "O": -1.69, "Se": -1.37}, "mean_basin_volumes_Å3": {"Cs": 40.0, "Si": 5.6, "O": 20.0, "Se": 44.3}}, "ground_state": {"method": "r²SCAN+rVV10", "program": "our DFT code", "energy_above_hull_meV_per_atom": 70, "magnetic_order": "none"}, "run_times": {"this_property": ["Our DFT code, r²SCAN+rVV10 single point with Bader charges (12 atoms, 108 k-points): 16 s on 16 vCPUs (Intel Xeon)."]}}